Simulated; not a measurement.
{"film": "amorphous Ga–Zn oxide (Ga:Zn = 1:1)", "defect": "an oxygen vacancy", "method": "Plane-wave PAW DFT in VASP 6.6.1, with the potentials In_d, Ga_d_GW, Zn, O and H, at 450 eV, in a periodic amorphous cell of about 72 metal atoms, made self-consistent at the one k-point (¼, ¼, ¼). Each run begins with a rough one in PBEsol, which in a charged cell gives a BRMIX warning, as it starts from neutral atoms. Every run is a single point at a structure that r²SCAN relaxed in our DFT code, in a cell that a learned potential had quenched. A defect's structure is a minimum from a search about one site. It needn't be the lowest there, nor its charge the stable one. The cell has one defect for about 100 O, and a uniform background cancels any charge. Its O are matched to the perfect film's by the least movement, which also names any vacant site, and a distance from the defect is from the nearest of that site and its H. The O K edge is the absorption of X-rays by one O's 1s electron, in the dipole approximation, as the mean of three polarisations. The cell is made self-consistent, without spin, with a whole 1s electron or half of one taken from that O and from the cell, in the meta-GGA r²SCAN or LAK. With that density held, the empty levels are found at four special k-points. A line's energy is its level, plus the cost in total energy of the whole hole in the same functional, plus one constant for each method, which puts crystalline ZnO's highest peak at 537.6 eV, the median of seven published spectra, which span 1.1 eV. Lines are Gaussians, 1 eV wide at half height, and there are no vibrations or excitations of a second electron. Everything is for 528 to 548 eV. The edge is where the cross-section first reaches 0.25 Mb, the mean energy is weighted by it, and a peak is a maximum that stands out by 3% of the highest. An initial-state shift is the depth of r²SCAN's 1s level with no hole, less the mean in the perfect cell. For that, the levels of the half of the atoms that lie furthest from the defect are aligned with the perfect cell's. The O is the hydroxyl's, or at a vacancy the one within 4 Å whose level the vacancy changes most, up or down. It's compared with the O at the same site of the perfect film. A film's spectrum would be the mean over all its O. The initial-state shifts aren't corrected for the charged defect's periodic images or background. In, Ga and Zn count as bonded to O within 2.65, 2.35 and 2.5 Å, and to H within 2.45, 2.2 and 2.25, and H to O within 1.3.", "film's_making": "The film is modelled by 8 cubic, periodic and stoichiometric cells of 162 atoms, with no surface and no hydrogen of their own. A learned potential cooled each from a melt, at 10 K/ps from 1,900 to 700 K, at no pressure. r²SCAN relaxed the cells to zero pressure, though a cube keeps a shear stress of about 1 GPa, and aged them: it put a vacancy (neutral, and +2) or a proton at each O, or a hydride beside each metal atom, relaxed, undid that and relaxed again, and kept any form that was over 0.04 eV lower with no O–O or metal–metal bond. A wider search can still find lower ones. A sputtered or ALD film isn't made so, and its structure may differ.", "known_errors": "At three sites in r²SCAN with a whole hole, a 3×3×3 mesh in place of the four k-points changed the cross-section by 1% on average, and moved the edge and peaks by at most 0.1 eV, though a faint peak can come or go. No larger cell was tried, and no second code has repeated a spectrum.", "lab_check": "Six measured peaks of crystalline β-Ga₂O₃, In₂O₃ and Mg(OH)₂ were compared with our nearest ones. On the scale that we had fixed beforehand, from the highest peaks of ZnO and MgO, r²SCAN's with a whole hole were 1.0 eV off on average, or 30% of the peaks' spacing, which misses our bar of 15%. That matched different peaks of MgO, so after seeing the spectra we set the scale here on ZnO alone. On it the miss is 0.5 eV (15%) with a whole hole in either functional, which is no fresh test. Half a hole does as well on the oxides, but gives no separate first peak in the hydroxide. The heights weren't checked, and we found no measured spectrum of a film like these or of a defect.", "series": "O K edges: oxygen vacancies in amorphous Ga–Zn oxide (Ga:Zn = 1:1)", "cell": {"name": "cell 6, site 87", "atoms_with_no_defect": "Ga36 Zn36 O90", "side_Å": 12.66, "film's_density_g/cm³": 5.17}, "charge": "+2", "metals_about_the_vacant_site_in_the_perfect_film": "GaZn2", "atoms_within_4_Å_of_the_defect_or_described_below,_by_their_numbers_in_this_cell,_xyz_in_Å": "the vacant site: 0.00 0.00 0.00; Zn 57: 1.64 0.28 -0.94; O 94: 1.35 1.13 0.78; O 155: -0.93 1.97 -0.67; O 129: -1.77 -1.40 -0.69; Ga 3: -1.90 0.36 -1.41; Zn 51: -0.51 -2.20 0.89; Ga 28: 0.25 2.59 0.63; O 86: 1.37 -1.59 -1.68; O 98: -0.62 -1.13 2.42; Zn 44: 0.58 0.30 2.75; O 97: -0.88 0.50 -2.93; O 131: -0.69 2.04 2.24; Zn 36: -2.46 1.72 1.44; O 72: 1.72 1.84 -2.22; O 124: -3.28 0.82 -0.07; O 140: 1.56 -2.77 1.16; Zn 38: -0.24 2.27 -2.52; O 157: 3.53 -0.26 -0.40; Zn 40: 3.07 -1.42 1.24; Zn 59: 1.50 -3.35 -0.80; Zn 39: 3.00 1.63 1.64; O 127: -0.51 -3.75 -0.39; Zn 67: -3.63 -1.12 0.20; O 153: 2.67 -0.11 2.73; Ga 34: -1.77 -3.01 -1.65", "O": "atom 86", "is": "the most changed O within 4 Å", "neighbours_(and_how_many_O_each_metal_has)": "Zn at 1.98 Å (4 O), Zn at 1.98 Å (4 O), Zn at 2.01 Å (4 O), Zn at 2.03 Å (4 O)", "from_the_defect_Å": 2.69, "in_the_perfect_film": "Zn at 1.90 Å (4 O), Zn at 1.91 Å (4 O), Zn at 1.93 Å (4 O)", "moved_from_there_Å": 0.42, "initial-state_shift_in_r²SCAN_eV": 0.16, "of_which_the_change_from_the_perfect_film_eV": 0.99, "absorption_in_the_perfect_film": {"cross-section_in_Mb_at_every_0.5_eV_from_528_eV": {"r²SCAN, whole hole": "0.00 0.00 0.00 0.00 0.00 0.02 0.07 0.19 0.37 0.61 0.84 1.00 1.00 0.90 0.74 0.63 0.61 0.69 0.76 0.70 0.59 0.53 0.53 0.59 0.62 0.59 0.55 0.46 0.45 0.53 0.58 0.50 0.39 0.34 0.34 0.35 0.37 0.36 0.33 0.34 0.35", "r²SCAN, half a hole": "0.00 0.00 0.00 0.00 0.02 0.06 0.13 0.23 0.37 0.55 0.77 0.93 1.01 0.99 0.89 0.76 0.72 0.85 0.89 0.79 0.68 0.61 0.68 0.76 0.77 0.75 0.65 0.55 0.59 0.71 0.72 0.57 0.45 0.41 0.40 0.43 0.43 0.41 0.41 0.41 0.38", "LAK, whole hole": "0.00 0.00 0.00 0.00 0.01 0.03 0.09 0.22 0.41 0.65 0.87 1.01 0.97 0.83 0.68 0.60 0.59 0.67 0.73 0.66 0.56 0.50 0.50 0.57 0.60 0.57 0.53 0.45 0.44 0.51 0.56 0.49 0.39 0.34 0.33 0.35 0.37 0.34 0.32 0.34 0.34"}, "peaks_in_eV_(and_Mb)": {"r²SCAN, whole hole": "533.7 (1.02), 537.0 (0.76), 539.9 (0.62), 542.9 (0.58), 546.1 (0.37)", "r²SCAN, half a hole": "534.2 (1.01), 536.8 (0.90), 540.0 (0.77), 542.8 (0.74), 545.8 (0.44)", "LAK, whole hole": "533.6 (1.01), 537.0 (0.73), 539.8 (0.60), 542.9 (0.56), 545.9 (0.37)"}, "edge_eV": {"r²SCAN, whole hole": 531.69, "r²SCAN, half a hole": 531.59, "LAK, whole hole": 531.6}, "mean_energy_eV": {"r²SCAN, whole hole": 538.57, "r²SCAN, half a hole": 538.81, "LAK, whole hole": 538.51}}, "absorption_with_the_defect": {"cross-section_in_Mb_at_every_0.5_eV_from_528_eV": {"r²SCAN, whole hole": "0.00 0.00 0.00 0.00 0.00 0.00 0.02 0.07 0.20 0.44 0.76 1.11 1.22 1.13 1.10 1.00 0.74 0.58 0.56 0.58 0.60 0.62 0.64 0.60 0.56 0.53 0.52 0.49 0.43 0.40 0.44 0.48 0.47 0.43 0.36 0.29 0.29 0.33 0.37 0.38 0.38", "r²SCAN, half a hole": "0.00 0.00 0.00 0.00 0.00 0.01 0.05 0.13 0.25 0.39 0.64 0.97 1.16 1.20 1.27 1.18 0.93 0.80 0.75 0.71 0.71 0.78 0.79 0.74 0.70 0.69 0.67 0.58 0.51 0.52 0.58 0.61 0.58 0.48 0.38 0.36 0.37 0.40 0.42 0.42 0.42", "LAK, whole hole": "0.00 0.00 0.00 0.00 0.00 0.00 0.02 0.09 0.25 0.52 0.86 1.14 1.14 1.07 1.06 0.91 0.65 0.53 0.53 0.56 0.58 0.62 0.62 0.58 0.53 0.51 0.50 0.47 0.40 0.38 0.42 0.47 0.47 0.42 0.34 0.28 0.29 0.33 0.37 0.37 0.37"}, "peaks_in_eV_(and_Mb)": {"r²SCAN, whole hole": "533.9 (1.23), 538.9 (0.64), 543.6 (0.49)", "r²SCAN, half a hole": "535.1 (1.27), 538.8 (0.80), 543.5 (0.61)", "LAK, whole hole": "533.7 (1.17), 538.7 (0.63), 543.7 (0.47)"}, "edge_eV": {"r²SCAN, whole hole": 532.11, "r²SCAN, half a hole": 532.01, "LAK, whole hole": 531.99}, "mean_energy_eV": {"r²SCAN, whole hole": 538.51, "r²SCAN, half a hole": 538.74, "LAK, whole hole": 538.44}}, "change_from_the_perfect_film_eV": {"edge": {"r²SCAN, whole hole": 0.43, "r²SCAN, half a hole": 0.42, "LAK, whole hole": 0.39}, "mean energy": {"r²SCAN, whole hole": -0.06, "r²SCAN, half a hole": -0.07, "LAK, whole hole": -0.08}}, "run_times": ["r²SCAN ground state, with core levels and field gradients, in VASP, 2 runs (161 to 162 atoms): 529 to 685 s each on 16 vCPUs (AMD EPYC).", "r²SCAN single point with a core hole, and its absorption at that density, in VASP, 2 runs (161 to 162 atoms): 1,324 to 1,737 s each on 16 vCPUs (AMD EPYC, Intel Xeon).", "r²SCAN single point with half a core hole, and its absorption at that density, in VASP, 2 runs (161 to 162 atoms): 1,554 to 1,697 s each on 16 vCPUs (AMD EPYC, Intel Xeon).", "LAK single point with a core hole, and its absorption at that density, in VASP, 2 runs (161 to 162 atoms): 1,485 to 1,849 s each on 16 vCPUs (AMD EPYC, Intel Xeon).", "LAK ground state, with core levels and field gradients, in VASP, 2 runs (161 to 162 atoms): 487 to 778 s each on 16 vCPUs (AMD EPYC, Intel Xeon)."]}